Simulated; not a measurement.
{"step": "Cu(hfac)2* → Cu(CF3C(O)CC(CF3)O)(hfac)* + H*", "covered_by": "Cu*, 40 in the cell, or 21.9 a nm²", "abbreviations": {"hfac": "hexafluoroacetylacetonate, C5HO2F6"}, "face": "θ-CuAl₂(001)", "about": "Part of a network of reactions for the thermal atomic layer deposition of CuAl2 on itself. The slab was cut from the crystal at rev-vdW-DF2's lattice (a = 6.044, c = 4.870 Å), and is 7.1 Å thick, with its lowest 55% of atoms held and Al outermost. In rev-vdW-DF2 it had the lowest surface energy of 29 endings of 9 low-index faces that aren't polar, each in its smallest cell, at chemical potentials midway between those of the film's equilibria with its two neighbouring solids. In rev-vdW-DF2's tests of this slab with Cl, CO and an adatom, a finer k-mesh than the energies' moved an energy of adsorption by up to 0.07 eV (5.8%), a wider cell (where the site was the same) by 0.02 eV (1.8%), and more held layers by 0.10 eV (8.0%), where the percentages are of those energies' mean size. The film is taken to be this form of the crystal, though it may grow in another, or be amorphous.", "method": "Plane-wave PAW DFT in our DFT code. rev-vdW-DF2 made the structures and vibrations, from starts that learned potentials proposed, and r²SCAN+rVV10, optB88-vdW and RPBE are single points on those structures. optB88-vdW is close kin to rev-vdW-DF2, so their agreement shows little. RPBE has no dispersion, so it binds large fragments too weakly, to the slab and to each other. A star marks what is adsorbed. Energies are electronic, with no zero-point energy unless they say so. PET-MAD ran with D3 dispersion. The slab is Al80Cu30, with its lowest 60 atoms held, in a cell of 1.83 nm² by 27.5 Å, with a dipole correction. Its k-mesh is 2×2 shifted for structures and 3×3 for energies, which are extrapolated from a Gaussian smearing of 0.2 eV. Each energy had a search for lower electronic states. rev-vdW-DF2's also tested for a magnet, and the other methods have spin only where it found one. In a bond or a structure the slab's atoms are marked (s) and the layer's (l), and z is from the slab's highest atom under the layer alone. Atoms count as bonded within 1.22 times the sum of their covalent radii plus 0.1 Å, and hollows of different stacking aren't told apart. Wavenumbers are with the slab held still, so by the reduced mass the stretch of a bond to one of its atoms is too low, by up to about half where that atom is much the lighter. The layer is held still too, so the stretch of a heavy atom's bond to one of its light atoms can be several times too low. The layer serves as the surface. Its atoms stay near their places in the lowest arrangement found in which all touch the slab, and none of the slab's moves by over about 1.8 Å. Each energy is taken against that layer alone. Whatever the equation names is added to the whole layer. Whether such a layer would form, or last at a process's temperature, isn't tested here. Each reactant and product is at its lowest found, in a cell of its own with the whole layer. But Cu(hfac)2* was sought by landing the free molecule, so a lower form may lie behind a barrier. A path may pass through such a form, and the values still count from the given one.", "the_layer_alone_in_rev-vdW-DF2": {"copies_by_their_bonds": {"Cu to 1 Al": 15, "Cu to 4 Al": 12, "Cu to 6 Al and 2 Cu": 3, "Cu to 2 Al": 3, "Cu to 3 Al and 1 Cu": 2, "Cu to 3 Al": 2, "Cu to 7 Al and 2 Cu": 1, "Cu to 6 Al and 1 Cu": 1, "Cu to 6 Al": 1}, "contacts_of_bonding_length_between_copies": {"Cu–Cu": 100}, "it_rebuilds_the_face": "It moves atoms of the slab by up to about 1.6 Å."}, "search": "The learned potential PET-MAD began 18 scans and 40 guesses with the bonds half made, and refined the lowest. DFT tried 3 of its lowest paths, and a lower one may exist. Moves between sites are taken to be faster than the step.", "known_errors": ["Against 15 barriers of small molecules on Ru, Rh, Ir and NiAl, derived from measurements (three are those of functionals that match molecular beams, one of them RPBE), the mean absolute error was 0.41 eV (46% of the mean size) in rev-vdW-DF2, 0.50 (55%) in r²SCAN+rVV10, 0.35 (39%) in optB88-vdW and 0.16 (18%) in RPBE. On average rev-vdW-DF2 put the 7 from the gas 0.56 eV (77%) too low, the 5 splittings on the surface 0.29 eV (31%) too low and the 3 recombinations 0.28 eV (22%) too high. In rev-vdW-DF2, 29 differences between them of over 0.2 eV (0.87 on average) were 58% off, and 86% had the right sign. So rev-vdW-DF2 missed our pass mark (0.2 eV and 25%, with differences under 50% off and 85% right in sign). RPBE met it. Trends between faces are barely tested. No measured case had a halogen, a precursor or a large ligand, or was on Mo or a silicide.", "In all 26 whole reactions that were checked against tabulated enthalpies (of metal halides, carbonyls and RuO₄), all four methods put the way from the gaseous precursor to the film too far uphill, by a mean 1.6 to 1.9 eV a molecule (47% to 57% of the mean size). Their spread doesn't show this error, and how it's shared among the steps is unknown.", "That check is of clean faces. Among spectators only two values were checked, water's binding among O on Ru and CO's barrier to burning among O on Rh (with 0.44 of a layer, against the measured 0.5), and the mean absolute error was 0.18 eV (20% of the mean size) in rev-vdW-DF2, 0.33 (37%) in r²SCAN+rVV10, 0.18 (21%) in optB88-vdW and 0.27 (30%) in RPBE. These are too few for a pass.", "A lower arrangement may exist. A fragment that is no step's reactant has seldom had such a start.", "Of 161 random states and tops on covered faces, a search twice as long from another seed found one lower by over 0.1 eV for 29 (18%), by 1.12 eV at most, and only a higher one for 25. It found one for 1 of the 2 that had none.", "In 14 random cases with no spin in the narrower cells, VASP's r²SCAN+rVV10 gave the saddles' heights over their two ends within 0.008 eV of this program's on average (1.0% of their mean size), and 0.04 eV at worst."], "outcome": "The top is a saddle that was converged on DFT's forces, with a negative curvature along its mode. DFT relaxations from its two sides gave the structures before and after it. Those could stop at 0.05 eV/Å, so either may be a shelf and no true minimum.", "top_above_the_reactants_eV": {"covered": {"rev-vdW-DF2": 1.5, "r²SCAN+rVV10": 1.59, "optB88-vdW": 1.49, "RPBE": 2.14, "range": "0.65 eV, 39% of their mean size (0.10 eV without RPBE)"}, "clean": {"rev-vdW-DF2": 2.24, "r²SCAN+rVV10": 2.59, "optB88-vdW": 2.13, "RPBE": 2.33}}, "top_above_the_free_molecule_eV": {"covered": {"rev-vdW-DF2": -1.74, "r²SCAN+rVV10": -2.48, "optB88-vdW": -2.0, "RPBE": 1.42, "range": "3.90 eV, 204% of their mean size (0.74 eV without RPBE)", "signs": "differ, but only by RPBE's"}, "clean": {"rev-vdW-DF2": -3.92, "r²SCAN+rVV10": -3.91, "optB88-vdW": -4.46, "RPBE": -0.94}}, "rise_of_the_top_from_the_clean_face_eV": {"rev-vdW-DF2": 2.18, "r²SCAN+rVV10": 1.43, "optB88-vdW": 2.46, "RPBE": 2.36, "range": "1.03 eV, 49% of their mean size (1.03 eV without RPBE)", "signs": "agree"}, "rates": {"about": "By transition-state theory, at kT/h over the highest in free energy of the top and the two sides, with no tunnelling, diffusion or count of equivalent paths. Where two fragments meet, a constant is per site, and is to be multiplied by both coverages. The adsorbate's atoms vibrate harmonically on a rigid slab, with imaginary modes and those under 50 cm⁻¹ raised to that, which understates the entropy of what is loosely bound. They leave out the layer's own vibrations and the entropy of its arrangements. The products apart have no energy here, so no rise to them is counted.", "°C": [200, 300, 400], "forward": {"rev-vdW-DF2_zero_point_change_to_the_top_eV": -0.2, "rev-vdW-DF2_prefactor_over_the_top_at_300_°C_per_s": "8.6e+11", "log10_rate_constant_per_s": {"rev-vdW-DF2": [-2.0, 0.5, 2.3], "r²SCAN+rVV10": [-2.9, -0.2, 1.6], "optB88-vdW": [-1.8, 0.6, 2.4], "RPBE": [-8.8, -5.1, -2.6], "range": [7.0, 5.7, 5.0], "range_without_RPBE": [1.1, 0.8, 0.8]}}, "from_the_gas": {"about": "Of an ideal gas that is trapped at every collision, and then either leaves or takes this step, on 15 sites a nm².", "collisions_per_site_and_s_at_10_Pa": [3700.0, 3400.0, 3100.0], "log10_chance_per_collision": {"rev-vdW-DF2": [0.0, 0.0, 0.0], "r²SCAN+rVV10": [0.0, 0.0, 0.0], "optB88-vdW": [0.0, 0.0, 0.0], "RPBE": [-19.2, -16.8, -15.0], "range": [19.2, 16.8, 15.0], "range_without_RPBE": [0.0, 0.0, 0.0]}}}, "in_rev-vdW-DF2": {"apart": {"Cu(hfac)2*": "Cu to 4 Cu; O to 1 Cu (×3); C to 1 Cu"}, "along_the_path": {"before": {"eV_against_the_top_on_the_structures_mesh": -0.34, "parting_C4–H5_Å": 1.14, "bonded": "Cu to 3 Cu; C to 2 Cu; H to 1 Cu; O to 2 Cu; O to 1 Cu (×2); C to 1 Cu (×2)"}, "top": {"eV_against_the_top_on_the_structures_mesh": 0.0, "parting_C4–H5_Å": 1.5, "bonded": "Cu to 4 Cu; O to 1 Cu (×2); C to 2 Cu; H to 1 Cu; O to 2 Cu; C to 1 Cu (×2)"}, "after": {"eV_against_the_top_on_the_structures_mesh": -1.09, "parting_C4–H5_Å": 2.81, "bonded": "Cu to 4 Cu; O to 1 Cu (×3); C to 2 Cu; H to 3 Cu; O to 2 Cu; C to 1 Cu (×2)"}}, "at_the_top": {"bonds_to_the_slab_Å": {"Cu1–Cu(l)": [2.42, 2.48, 2.61, 2.68], "O2–Cu(l)": [2.2], "C4–Cu(l)": [2.11, 2.23], "H5–Cu(l)": [1.59], "O7–Cu(l)": [2.01, 2.06], "O16–Cu(l)": [2.16], "C17–Cu(l)": [2.37], "C18–Cu(l)": [2.15]}, "own_bonds_Å": {"Cu1–O2": 2.15, "O2–C3": 1.28, "C3–C4": 1.44, "C4–C6": 1.4, "C6–O7": 1.31, "C6–C8": 1.53, "C8–F9": 1.35, "C8–F10": 1.35, "C8–F11": 1.35, "C3–C12": 1.54, "C12–F13": 1.34, "C12–F14": 1.36, "C12–F15": 1.35, "Cu1–O16": 2.17, "O16–C17": 1.29, "C17–C18": 1.43, "C18–C20": 1.42, "Cu1–O21": 2.09, "C20–O21": 1.28, "C20–C22": 1.55, "C22–F23": 1.36, "C22–F24": 1.35, "C22–F25": 1.35, "C17–C26": 1.54, "C26–F27": 1.35, "C26–F28": 1.35, "C26–F29": 1.35}, "bader_charge_e": "not given, as its basins were doubtful", "work_function_eV": {"the_layer_alone": 4.76, "with_it": 5.18}, "wavenumbers_cm-1": "1051i 25 31 35 38 42 47 50 54 63 68 70 77 87 96 105 113 127 131 133 143 149 160 180 185 215 227 237 259 270 277 306 314 323 346 353 389 405 437 441 443 468 471 490 492 495 533 547 560 574 599 608 639 651 656 662 697 713 737 769 779 831 860 885 1026 1037 1059 1065 1073 1079 1097 1114 1121 1123 1133 1140 1181 1214 1222 1238 1364 1391 1437 1446 1452 1561 3086", "structure_Å": "Cu1 0.00 0.00 3.03; O2 -1.50 1.05 4.17; C3 -2.67 0.68 4.51; C4 -3.53 -0.27 3.84; H5 -4.67 0.40 3.15; C6 -4.30 -1.30 4.38; O7 -5.37 -1.79 3.79; C8 -4.04 -1.93 5.75; F9 -2.92 -1.45 6.33; F10 -3.92 -3.28 5.65; F11 -5.08 -1.68 6.58; C12 -3.29 1.59 5.59; F13 -2.49 1.71 6.65; F14 -3.48 2.84 5.07; F15 -4.50 1.15 6.01; O16 -0.73 -1.81 3.98; C17 0.11 -2.71 4.33; C18 1.53 -2.54 4.48; H19 2.06 -3.36 4.96; C20 2.24 -1.31 4.43; O21 1.82 -0.16 4.04; C22 3.64 -1.33 5.09; F23 3.49 -1.24 6.43; F24 4.31 -2.47 4.82; F25 4.40 -0.29 4.69; C26 -0.48 -3.94 5.04; F27 -1.61 -4.38 4.45; F28 0.38 -4.99 5.12; F29 -0.80 -3.59 6.31; Cu(l) -1.49 0.05 1.12; Cu(l) 1.15 -0.90 1.02; Cu(l) 0.90 1.59 1.16; Cu(l) -1.32 2.22 2.32; Cu(l) -2.42 -1.78 2.63; Cu(l) -3.79 0.31 1.83; Cu(l) -5.13 -3.34 2.53; Cu(l) -6.10 -0.82 2.12; Cu(l) 1.45 -3.28 2.46"}}, "notes": ["The two faces' tops are bound in unlike ways, so their difference includes a change of path."], "doubts": ["Some of these results are doubtful; see the notes after them."], "notes_on_the_results": {"doubts": ["Cu(hfac)2* moves distant atoms of the slab or the layer by up to 0.77 Å, so its energy may include a change of the face itself.", "On PET-MAD 48 of 112 starts of Cu(hfac)2* broke up, so it may split as it lands. Its state is only the lowest that stayed whole.", "On PET-MAD 41 of 112 starts of Cu(hfac)2* on the clean face broke up, so it may split as it lands. Its state is only the lowest that stayed whole.", "The top moves distant atoms of the slab or the layer by up to 0.92 Å, so its energy may include a change of the face itself.", "The top is taken against the reactant's rearranged layer too.", "The layer itself may not last. In rev-vdW-DF2 a structure of it in which one of the slab's atoms left its site lay 0.98 eV lower, and was set aside.", "The clean face's top moves an atom of the slab by 0.8 Å, so it doesn't simply lie on the face as that was cut."]}, "run_times": ["a search for a fragment's layers with the learned potential PET-MAD (153 atoms): 6,309 s on 16 vCPUs (AMD EPYC).", "anneals by molecular dynamics, and relaxations with a learned potential, and not DFT (150 atoms): 49 s on one shared H100.", "relaxations with a learned potential, and not DFT (150 atoms): 2 s on one shared H100.", "rev-vdW-DF2 relaxation of a slab in our DFT code, 5 runs (150 atoms): 393 to 1,062 s each on 16 vCPUs (AMD EPYC, Intel Xeon).", "a run of our DFT code that needed more memory, 3 runs (150 to 179 atoms): 260 to 640 s each on 16 vCPUs (AMD EPYC, Intel Xeon).", "rev-vdW-DF2 single point on a slab in our DFT code, with a search for lower electronic states, 3 runs (150 to 179 atoms): 396 to 579 s each on 32 vCPUs (Intel Xeon).", "a search for a fragment's poses with the learned potential PET-MAD (179 atoms): 2,968 s on 16 vCPUs (AMD EPYC).", "a search for a step's saddles with the learned potential PET-MAD (179 atoms): 3,320 s on 16 vCPUs (Intel Xeon).", "rev-vdW-DF2 search for a saddle and its ends in our DFT code, with the learned potential PET-MAD choosing the steps (179 atoms): 4,917 s on 16 vCPUs (AMD EPYC).", "r²SCAN+rVV10 single point on a slab in our DFT code, with a search for lower electronic states, 3 runs (150 to 179 atoms): 415 to 523 s each on 16 vCPUs (AMD EPYC, Intel Xeon).", "optB88-vdW single point on a slab in our DFT code, with a search for lower electronic states, 3 runs (150 to 179 atoms): 139 to 378 s each on 16 vCPUs (Intel Xeon).", "RPBE single point on a slab in our DFT code, with a search for lower electronic states, 3 runs (150 to 179 atoms): 112 to 522 s each on 16 vCPUs (Intel Xeon).", "rev-vdW-DF2 single point on a slab in our DFT code, with a search for lower electronic states, 3 runs (150 atoms): 130 to 382 s each on 16 vCPUs (AMD EPYC, Intel Xeon).", "rev-vdW-DF2 force constants of an adsorbate by finite differences in our DFT code, 5 runs (179 atoms): 1,188 to 5,835 s each on 16 vCPUs (AMD EPYC, Intel Xeon)."]}